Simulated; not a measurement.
{"material": "RhAs on AlGaN₂(10-10)", "family": "contacts to nitride semiconductors", "design": {"semiconductor": "AlGaN2", "face": "(10-10)", "contact": "RhAs"}, "name": "RhAs on AlGaN₂(10-10)", "semiconductor": "AlGaN2", "semiconductor_face": "(10-10)", "contact": "RhAs", "contact_structure": "relaxed from COD 9017395", "contact_space_group": "Pnma", "spin": "none, so any magnetic order is left out", "terminating_element": null, "segregated_element": null, "method": "Periodic cells of alternating semiconductor and contact, each with two interfaces and its own orientation of the contact, which takes the strain. The learned potential PET-MAD chose each cell's endings and arrangement. Our DFT code then relaxed all but the semiconductor's middle in r²SCAN (PAW, 480 eV). A barrier joins r²SCAN's Fermi level to the bulk's HSE06 band edges through the electrostatic potential in that middle, with spin–orbit coupling in the valence edge. It is the named face's, and the interface energy is the mean of that face's and the opposite one's. The interface energy is against the bulk semiconductor and the strained contact, whose strain energy is the learned potential's, at the chemical potentials given, which are in the middle of any range that is left free, and against the pure element for any added atoms. That with no reservoir has each cell at the potentials that favour it least, of those that the two crystals allow with the difference between the two mixed elements held as given. A relaxation has settled once its forces are under 0.12 eV/Å and the next step promises under 0.03 eV, or once they are under 0.35 eV/Å and two steps have gained under 0.03 eV.", "check_against_measurements": {"summary": "This method failed its comparison with measurements on such contacts. Against published electron barriers of 13 contacts on GaN and AlN, it was 1.16 eV off (root mean square), though studies of n-type and p-type layers differ by more than that among themselves. Within one study, the difference between two contacts was 1.00 eV off, which is worse than the 0.42 eV of predicting none. AlGaN₂, BN, most compounds and interface energies are unchecked. That comparison came before the search was made to favour stoichiometric faces, and a rerun of most of its cases was still worse than predicting none. The calculated gaps of GaN and AlN are 3.15 and 5.61 eV, against a measured 3.43 (Liu et al., MRS Proceedings) and 6.02 (Physical Review B 82, 075208, 2010). So these values are this method's, and aren't known to be a real contact's.", "properties": {}}, "notes": ["this face is nonpolar, but the ordered crystal's two sides differ, so the barrier is one side's, and is rough, as the potential's slope in the semiconductor's middle is followed in a straight line to the face", "arsenic's chemical potential is against its layers as r²SCAN relaxed them, which lie much further apart than in grey arsenic", "every interface is clean and at 0 K; the search lets the outer 3 to 4 Å of each crystal mix, which for a reactive metal can take up most or all of the contact, as that may be only 11 Å thick", "the search is short and can miss the lowest arrangement, and the barriers have no image lowering or band bending", "the k-mesh is shifted to leave out the zone's centre, so states at a band's very edge aren't sampled; a negative barrier means that the Fermi level lies in the band, and its size is rough", "VASP supplied the band edges' small steps from the k-mesh to the true extrema, and the spin–orbit shift", "the two mixed elements' chemical potentials differ as the energies of formation of AlN and GaN do, or as nearly as the contact allows", "in choosing the cells, any more or less N than a stoichiometric face has was priced at whichever end of the semiconductor's range of chemical potentials favours it least", "AlGaN₂ is an ordered crystal, which stands for the alloy with equal parts"], "electron_barrier_eV": 2.12, "hole_barrier_eV": 2.06, "hse06_band_gap_eV": 4.18, "interface_energy_J_per_m2": 1.95, "interface_energy_with_no_reservoir_J_per_m2": 2.06, "values_are": "means over the cells", "cells_without_a_result": 0, "barrier_standard_error_eV": 0.14, "barrier_standard_error_is": "from the 0.27 eV by which such a contact's cells usually scatter", "chemical_potentials_against_the_elements_eV": {"Al": -2.6, "Ga": -0.65, "N": -0.65, "Rh": -0.52, "As": -0.52}, "cells": [{"contact_face": "(100)", "contact_strains_percent": [3.3, -5.9], "area_angstrom2": 64.1, "formula": "Al36As24Ga36N72Rh30", "electron_barrier_eV": 2.27, "hole_barrier_eV": 1.92, "interface_energy_J_per_m2": 1.96, "rough_electron_barrier_at_the_opposite_face_eV": 2.1, "k_mesh": [4, 4, 1], "largest_force_eV_per_angstrom": 0.102, "relaxation_settled": true, "thickest_mixed_layer_angstrom": 0.0, "contact_atoms": 54, "contact_atoms_over_3.6_angstrom_from_the_semiconductors": 34, "structure_from_the_learned_potential": {"lattice_angstrom": [[6.291, 0.0, 0.0], [0.0, 10.195, 0.0], [-1.333, -4.316, 38.111]], "species": ["Rh", "Rh", "Rh", "Rh", "Rh", "Rh", "As", "As", "As", "As", "As", "As", "Rh", "Rh", "Rh", "Rh", "Rh", "Rh", "N", "N", "N", "N", "Al", "Al", "Al", "Al", "Ga", "Ga", "Ga", "Ga", "N", "N", "N", "N", "N", "N", "N", "Al", "N", "Al", "Al", "Al", "N", "N", "N", "Ga", "N", "Ga", "Ga", "Ga", "Al", "N", "Al", "N", "Al", "N", "Al", "N", "Ga", "N", "Ga", "N", "Ga", "N", "Ga", "N", "Al", "N", "Al", "N", "Al", "N", "Al", "N", "Ga", "N", "Ga", "N", "Ga", "N", "Ga", "N", "Al", "N", "Al", "N", "Al", "N", "Al", "N", "Ga", "N", "Ga", "N", "Ga", "N", "Ga", "N", "Al", "N", "Al", "N", "Al", "N", "Al", "N", "Ga", "N", "Ga", "N", "Ga", "N", "Ga", "N", "Al", "N", "Al", "N", "Al", "N", "Al", "N", "Ga", "N", "Ga", "N", "Ga", "N", "Ga", "N", "Al", "Al", "Al", "Al", "N", "N", "N", "N", "Ga", "N", "N", "Ga", "Ga", "N", "Ga", "N", "N", "N", "Al", "N", "Al", "N", "Al", "Al", "Ga", "N", "N", "Ga", "N", "N", "Ga", "Ga", "Rh", "Rh", "Rh", "Rh", "Rh", "Rh", "As", "As", "As", "As", "As", "As", "Rh", "Rh", "Rh", "Rh", "Rh", "Rh", "As", "As", "As", "As", "As", "As", "Rh", "Rh", "Rh", "Rh", "Rh", "Rh", "As", "As", "As", "As", "As", "As"], "cartesian_positions_angstrom": [[2.68, 0.526, -16.378], [0.232, 5.663, -16.372], [2.782, 3.984, -16.216], [2.775, 7.296, -16.174], [0.217, 9.045, -16.189], [0.24, 2.211, -16.161], [5.137, 3.962, -15.048], [5.063, 7.317, -15.019], [5.524, 0.548, -14.525], [1.967, 9.061, -14.36], [1.935, 2.239, -14.335], [1.979, 5.634, -14.231], [5.977, 5.625, -13.616], [3.392, 0.562, -13.632], [3.398, 3.832, -13.421], [6.098, 8.734, -13.386], [6.082, 2.57, -13.355], [3.334, 7.434, -13.356], [3.158, 8.232, -11.367], [6.281, 3.168, -11.353], [3.164, 3.309, -11.338], [6.283, 8.37, -11.322], [3.153, 10.114, -11.268], [6.266, 5.05, -11.251], [3.166, 5.152, -11.211], [6.274, 10.209, -11.202], [1.604, 2.558, -10.528], [1.557, 7.638, -10.504], [4.692, 2.553, -10.481], [4.736, 7.641, -10.462], [1.585, 0.596, -10.443], [1.556, 5.692, -10.424], [4.698, 0.597, -10.403], [4.732, 5.703, -10.362], [1.577, 3.202, -8.668], [1.57, 8.307, -8.661], [4.716, 3.202, -8.638], [1.575, 10.199, -8.598], [4.72, 8.31, -8.631], [1.571, 5.096, -8.595], [4.714, 10.198, -8.578], [4.72, 5.093, -8.564], [0.003, 0.583, -7.715], [3.14, 5.68, -7.706], [3.14, 0.583, -7.708], [0.007, 2.548, -7.735], [0.006, 5.679, -7.7], [3.14, 7.645, -7.729], [3.141, 2.549, -7.725], [0.005, 7.645, -7.722], [3.144, 0.006, -5.888], [3.144, 8.308, -5.91], [3.144, 5.105, -5.887], [3.144, 3.211, -5.908], [0.002, 0.009, -5.89], [0.001, 8.31, -5.908], [0.003, 5.103, -5.886], [0.001, 3.208, -5.913], [1.573, 7.647, -4.994], [1.573, 5.681, -4.994], [1.573, 2.55, -4.994], [1.573, 0.584, -4.994], [4.718, 7.647, -4.994], [4.718, 5.681, -4.994], [4.718, 2.55, -4.994], [4.718, 0.584, -4.994], [4.718, 0.012, -3.178], [4.718, 8.314, -3.178], [4.718, 5.109, -3.178], [4.718, 3.217, -3.178], [1.573, 0.012, -3.178], [1.573, 8.314, -3.178], [1.573, 5.109, -3.178], [1.573, 3.217, -3.178], [3.145, 7.647, -2.27], [3.145, 5.681, -2.27], [3.145, 2.55, -2.27], [3.145, 0.584, -2.27], [0.0, 7.647, -2.27], [0.0, 5.681, -2.27], [0.0, 2.55, -2.27], [0.0, 0.584, -2.27], [0.0, 0.012, -0.454], [0.0, 8.314, -0.454], [0.0, 5.109, -0.454], [0.0, 3.217, -0.454], [3.145, 0.012, -0.454], [3.145, 8.314, -0.454], [3.145, 5.109, -0.454], [3.145, 3.217, -0.454], [4.718, 7.647, 0.454], [4.718, 5.681, 0.454], [4.718, 2.55, 0.454], [4.718, 0.584, 0.454], [1.573, 7.647, 0.454], [1.573, 5.681, 0.454], [1.573, 2.55, 0.454], [1.573, 0.584, 0.454], [1.573, 0.012, 2.27], [1.573, 8.314, 2.27], [1.573, 5.109, 2.27], [1.573, 3.217, 2.27], [4.718, 0.012, 2.27], [4.718, 8.314, 2.27], [4.718, 5.109, 2.27], [4.718, 3.217, 2.27], [0.0, 7.647, 3.178], [0.0, 5.681, 3.178], [0.0, 2.55, 3.178], [0.0, 0.584, 3.178], [3.145, 7.647, 3.178], [3.145, 5.681, 3.178], [3.145, 2.55, 3.178], [3.145, 0.584, 3.178], [3.145, 0.012, 4.994], [3.145, 8.314, 4.994], [3.145, 5.109, 4.994], [3.145, 3.217, 4.994], [0.0, 0.012, 4.994], [0.0, 8.314, 4.994], [0.0, 5.109, 4.994], [0.0, 3.217, 4.994], [1.572, 7.649, 5.896], [1.571, 5.687, 5.9], [1.571, 2.548, 5.892], [1.571, 0.585, 5.905], [4.72, 7.647, 5.894], [4.719, 5.685, 5.902], [4.72, 2.551, 5.893], [4.719, 0.588, 5.902], [1.571, 5.113, 7.713], [4.722, 10.21, 7.717], [4.722, 5.113, 7.718], [1.569, 10.21, 7.725], [1.567, 3.217, 7.708], [4.723, 3.218, 7.713], [4.723, 8.315, 7.717], [1.569, 8.316, 7.722], [3.144, 2.54, 8.583], [3.144, 5.691, 8.611], [3.147, 0.583, 8.619], [3.148, 7.646, 8.599], [6.292, 2.544, 8.611], [0.002, 5.687, 8.633], [6.29, 7.646, 8.615], [6.287, 0.584, 8.64], [3.119, 3.24, 10.388], [3.17, 8.331, 10.43], [3.13, 5.115, 10.435], [0.022, 3.23, 10.443], [3.168, 10.221, 10.456], [6.269, 8.334, 10.462], [0.018, 5.111, 10.468], [6.265, 10.228, 10.489], [4.696, 2.622, 11.259], [1.581, 5.774, 11.258], [4.703, 0.702, 11.282], [1.581, 7.688, 11.259], [1.58, 0.564, 11.286], [4.711, 5.634, 11.289], [1.588, 2.508, 11.305], [4.712, 7.575, 11.316], [4.571, 4.832, 13.315], [1.803, 10.147, 13.323], [1.792, 6.117, 13.346], [4.53, 1.188, 13.394], [1.918, 3.007, 13.647], [4.522, 8.141, 13.668], [5.912, 3.018, 14.255], [5.978, 9.816, 14.368], [5.944, 6.427, 14.363], [2.376, 8.13, 14.515], [2.846, 4.716, 14.987], [2.793, 1.322, 15.019], [1.405, 9.793, 16.17], [1.408, 6.436, 16.145], [5.155, 4.672, 16.161], [5.162, 1.367, 16.186], [1.407, 3.036, 16.381], [5.256, 8.124, 16.384], [3.769, 6.461, 17.225], [3.758, 9.773, 17.245], [3.73, 3.023, 17.329], [0.602, 4.746, 17.898], [0.716, 8.106, 17.926], [0.622, 1.318, 17.908], [2.078, 6.388, 18.952], [2.051, 9.832, 19.036], [2.043, 3.062, 19.13], [4.549, 4.721, 19.05], [4.515, 8.152, 19.155], [4.556, 1.303, 18.981], [5.881, 6.429, 20.194], [5.978, 9.805, 20.212], [5.976, 3.037, 20.189], [2.842, 4.762, 20.861], [2.818, 8.075, 20.873], [2.854, 1.324, 20.765]]}, "structure_relaxed_in_r2scan": {"lattice_angstrom": [[6.291, 0.0, 0.0], [0.0, 10.195, 0.0], [-1.062, -4.282, 37.993]], "species": ["Rh", "Rh", "Rh", "Rh", "Rh", "Rh", "As", "As", "As", "As", "As", "As", "Rh", "Rh", "Rh", "Rh", "Rh", "Rh", "N", "N", "N", "N", "Al", "Al", "Al", "Al", "Ga", "Ga", "Ga", "Ga", "N", "N", "N", "N", "N", "N", "N", "Al", "N", "Al", "Al", "Al", "N", "N", "N", "Ga", "N", "Ga", "Ga", "Ga", "Al", "N", "Al", "N", "Al", "N", "Al", "N", "Ga", "N", "Ga", "N", "Ga", "N", "Ga", "N", "Al", "N", "Al", "N", "Al", "N", "Al", "N", "Ga", "N", "Ga", "N", "Ga", "N", "Ga", "N", "Al", "N", "Al", "N", "Al", "N", "Al", "N", "Ga", "N", "Ga", "N", "Ga", "N", "Ga", "N", "Al", "N", "Al", "N", "Al", "N", "Al", "N", "Ga", "N", "Ga", "N", "Ga", "N", "Ga", "N", "Al", "N", "Al", "N", "Al", "N", "Al", "N", "Ga", "N", "Ga", "N", "Ga", "N", "Ga", "N", "Al", "Al", "Al", "Al", "N", "N", "N", "N", "Ga", "N", "N", "Ga", "Ga", "N", "Ga", "N", "N", "N", "Al", "N", "Al", "N", "Al", "Al", "Ga", "N", "N", "Ga", "N", "N", "Ga", "Ga", "Rh", "Rh", "Rh", "Rh", "Rh", "Rh", "As", "As", "As", "As", "As", "As", "Rh", "Rh", "Rh", "Rh", "Rh", "Rh", "As", "As", "As", "As", "As", "As", "Rh", "Rh", "Rh", "Rh", "Rh", "Rh", "As", "As", "As", "As", "As", "As"], "cartesian_positions_angstrom": [[2.516, 0.45, -16.299], [0.104, 5.672, -16.349], [2.612, 3.999, -16.218], [2.662, 7.332, -16.172], [0.036, 9.098, -16.129], [0.013, 2.138, -16.12], [4.983, 3.968, -15.087], [5.022, 7.348, -14.979], [5.52, 0.417, -14.156], [2.132, 9.188, -14.217], [1.674, 2.42, -14.318], [1.837, 5.661, -14.273], [5.875, 5.594, -13.617], [3.345, 0.958, -13.655], [3.289, 3.899, -13.432], [6.319, 8.568, -13.329], [5.89, 2.653, -13.309], [3.282, 7.296, -13.365], [3.169, 8.258, -11.392], [6.257, 3.2, -11.308], [3.147, 3.334, -11.333], [6.308, 8.369, -11.256], [3.16, 10.139, -11.362], [6.26, 5.08, -11.255], [3.18, 5.182, -11.223], [6.287, 10.205, -11.231], [1.588, 2.576, -10.53], [1.593, 7.648, -10.477], [4.671, 2.564, -10.473], [4.731, 7.654, -10.457], [1.603, 0.606, -10.477], [1.561, 5.702, -10.414], [4.696, 0.595, -10.434], [4.734, 5.719, -10.336], [1.574, 3.205, -8.661], [1.586, 8.315, -8.637], [4.709, 3.206, -8.624], [1.584, 10.206, -8.629], [4.721, 8.317, -8.62], [1.574, 5.1, -8.603], [4.713, 10.202, -8.607], [4.72, 5.099, -8.564], [0.008, 0.585, -7.729], [3.139, 5.683, -7.695], [3.143, 0.589, -7.715], [0.003, 2.548, -7.739], [0.01, 5.683, -7.695], [3.15, 7.647, -7.72], [3.136, 2.551, -7.724], [0.009, 7.65, -7.726], [3.144, 0.009, -5.899], [3.146, 8.31, -5.902], [3.143, 5.105, -5.889], [3.143, 3.21, -5.903], [0.002, 0.01, -5.904], [0.002, 8.311, -5.905], [0.003, 5.103, -5.891], [0.001, 3.207, -5.912], [1.573, 7.647, -4.994], [1.573, 5.681, -4.994], [1.573, 2.55, -4.994], [1.573, 0.584, -4.994], [4.718, 7.647, -4.994], [4.718, 5.681, -4.994], [4.718, 2.55, -4.994], [4.718, 0.584, -4.994], [4.718, 0.012, -3.178], [4.718, 8.314, -3.178], [4.718, 5.109, -3.178], [4.718, 3.217, -3.178], [1.573, 0.012, -3.178], [1.573, 8.314, -3.178], [1.573, 5.109, -3.178], [1.573, 3.217, -3.178], [3.145, 7.647, -2.27], [3.145, 5.681, -2.27], [3.145, 2.55, -2.27], [3.145, 0.584, -2.27], [0.0, 7.647, -2.27], [0.0, 5.681, -2.27], [0.0, 2.55, -2.27], [0.0, 0.584, -2.27], [0.0, 0.012, -0.454], [0.0, 8.314, -0.454], [0.0, 5.109, -0.454], [0.0, 3.217, -0.454], [3.145, 0.012, -0.454], [3.145, 8.314, -0.454], [3.145, 5.109, -0.454], [3.145, 3.217, -0.454], [4.718, 7.647, 0.454], [4.718, 5.681, 0.454], [4.718, 2.55, 0.454], [4.718, 0.584, 0.454], [1.573, 7.647, 0.454], [1.573, 5.681, 0.454], [1.573, 2.55, 0.454], [1.573, 0.584, 0.454], [1.573, 0.012, 2.27], [1.573, 8.314, 2.27], [1.573, 5.109, 2.27], [1.573, 3.217, 2.27], [4.718, 0.012, 2.27], [4.718, 8.314, 2.27], [4.718, 5.109, 2.27], [4.718, 3.217, 2.27], [0.0, 7.647, 3.178], [0.0, 5.681, 3.178], [0.0, 2.55, 3.178], [0.0, 0.584, 3.178], [3.145, 7.647, 3.178], [3.145, 5.681, 3.178], [3.145, 2.55, 3.178], [3.145, 0.584, 3.178], [3.145, 0.012, 4.994], [3.145, 8.314, 4.994], [3.145, 5.109, 4.994], [3.145, 3.217, 4.994], [0.0, 0.012, 4.994], [0.0, 8.314, 4.994], [0.0, 5.109, 4.994], [0.0, 3.217, 4.994], [1.57, 7.651, 5.91], [1.57, 5.69, 5.896], [1.57, 2.548, 5.895], [1.571, 0.585, 5.905], [4.719, 7.649, 5.902], [4.717, 5.689, 5.891], [4.72, 2.548, 5.893], [4.72, 0.588, 5.898], [1.562, 5.117, 7.713], [4.723, 10.212, 7.717], [4.71, 5.114, 7.704], [1.569, 10.208, 7.73], [1.558, 3.219, 7.704], [4.718, 3.218, 7.702], [4.718, 8.318, 7.724], [1.562, 8.313, 7.74], [3.139, 2.541, 8.581], [3.141, 5.698, 8.594], [3.152, 0.585, 8.607], [3.149, 7.647, 8.624], [6.283, 2.543, 8.615], [-0.018, 5.696, 8.607], [6.274, 7.651, 8.646], [6.287, 0.585, 8.636], [3.112, 3.254, 10.363], [3.169, 8.329, 10.463], [3.13, 5.121, 10.42], [0.001, 3.24, 10.427], [3.178, 10.229, 10.45], [6.249, 8.34, 10.505], [-0.027, 5.116, 10.432], [6.275, 10.236, 10.496], [4.675, 2.659, 11.28], [1.55, 5.758, 11.169], [4.712, 0.73, 11.266], [1.568, 7.656, 11.259], [1.597, 0.592, 11.248], [4.691, 5.666, 11.305], [1.578, 2.531, 11.294], [4.697, 7.597, 11.424], [4.652, 4.7, 13.31], [2.045, 10.245, 13.28], [1.513, 5.936, 13.254], [4.664, 1.253, 13.377], [2.036, 2.977, 13.632], [4.547, 8.594, 13.71], [6.066, 3.056, 14.278], [6.28, 10.016, 14.318], [5.747, 6.607, 14.248], [2.37, 7.972, 14.09], [2.87, 4.775, 14.916], [2.976, 1.349, 15.055], [1.601, 9.789, 16.155], [1.547, 6.541, 16.037], [5.214, 4.772, 16.13], [5.308, 1.398, 16.165], [1.502, 3.073, 16.325], [5.376, 8.105, 16.322], [3.836, 6.53, 17.152], [3.915, 9.776, 17.202], [3.86, 3.078, 17.262], [0.711, 4.811, 17.789], [0.845, 8.144, 17.856], [0.78, 1.331, 17.858], [2.167, 6.409, 18.9], [2.168, 9.86, 18.987], [2.155, 3.134, 19.046], [4.667, 4.755, 18.97], [4.617, 8.158, 19.087], [4.703, 1.34, 18.916], [6.003, 6.454, 20.127], [6.058, 9.801, 20.158], [6.102, 3.112, 20.135], [2.99, 4.811, 20.802], [2.907, 8.062, 20.838], [2.976, 1.388, 20.684]]}}, {"contact_face": "(100)", "contact_strains_percent": [1.5, -4.2], "area_angstrom2": 64.1, "formula": "Al36As30Ga36N72Rh30", "electron_barrier_eV": 2.28, "hole_barrier_eV": 1.9, "interface_energy_J_per_m2": 2.0, "rough_electron_barrier_at_the_opposite_face_eV": 1.77, "k_mesh": [4, 4, 1], "largest_force_eV_per_angstrom": 0.065, "relaxation_settled": true, "thickest_mixed_layer_angstrom": 0.0, "contact_atoms": 60, "contact_atoms_over_3.6_angstrom_from_the_semiconductors": 45, "structure_from_the_learned_potential": {"lattice_angstrom": [[3.145, 5.098, 0.0], [-9.436, 5.098, 0.0], [3.242, -3.468, 39.655]], "species": ["As", "As", "As", "Rh", "Rh", "Rh", "Rh", "Rh", "Rh", "As", "As", "As", "As", "As", "As", "N", "N", "N", "Al", "Al", "Al", "N", "Al", "Ga", "Ga", "N", "Ga", "Ga", "N", "N", "N", "N", "N", "Al", "N", "N", "Al", "Al", "Al", "N", "N", "N", "N", "Ga", "Ga", "Ga", "Ga", "Al", "N", "Al", "N", "Al", "N", "Al", "N", "Ga", "N", "Ga", "N", "Ga", "N", "Ga", "N", "Al", "N", "Al", "N", "Al", "N", "Al", "N", "Ga", "N", "Ga", "N", "Ga", "N", "Ga", "N", "Al", "N", "Al", "N", "Al", "N", "Al", "N", "Ga", "N", "Ga", "N", "Ga", "N", "Ga", "N", "Al", "N", "Al", "N", "Al", "N", "Al", "N", "Ga", "N", "Ga", "N", "Ga", "N", "Ga", "N", "Al", "N", "Al", "N", "Al", "N", "Al", "N", "Ga", "N", "Ga", "N", "Ga", "N", "Ga", "N", "Al", "Al", "Al", "Al", "N", "N", "N", "N", "Ga", "Ga", "N", "N", "N", "N", "Ga", "Ga", "N", "N", "N", "Al", "Al", "Al", "N", "Al", "Ga", "N", "Ga", "Ga", "N", "N", "N", "Ga", "Rh", "Rh", "Rh", "Rh", "Rh", "Rh", "As", "As", "As", "As", "As", "As", "Rh", "Rh", "Rh", "Rh", "Rh", "Rh", "As", "As", "As", "As", "As", "As", "Rh", "Rh", "Rh", "Rh", "Rh", "Rh", "As", "As", "As", "As", "As", "As", "Rh", "Rh", "Rh", "Rh", "Rh", "Rh", "As", "As", "As"], "cartesian_positions_angstrom": [[-4.097, 3.209, -16.064], [-0.907, 1.512, -16.049], [-7.194, 4.905, -16.007], [-2.091, 6.377, -14.956], [1.176, 4.671, -14.906], [-4.956, 5.176, -14.907], [-5.21, 8.105, -14.775], [-7.991, 6.92, -14.756], [-1.996, 3.379, -14.734], [-6.127, 10.146, -13.758], [-3.04, 8.31, -13.647], [0.044, 6.471, -13.64], [-3.13, 5.002, -13.398], [-0.004, 3.202, -13.41], [-6.261, 6.856, -13.053], [-3.147, 8.353, -11.539], [0.016, 3.333, -11.497], [-6.32, 8.175, -11.408], [-6.288, 10.061, -11.312], [0.0, 5.277, -11.317], [-6.279, 5.119, -11.247], [-3.152, 3.172, -11.179], [-3.145, 4.968, -11.036], [-4.692, 7.632, -10.504], [-1.6, 7.652, -10.478], [1.627, 5.68, -10.468], [-7.901, 7.616, -10.484], [-1.555, 2.556, -10.486], [-7.903, 5.644, -10.438], [-1.57, 5.702, -10.381], [-4.724, 5.685, -10.359], [-4.708, 8.296, -8.679], [1.558, 3.203, -8.683], [1.581, 5.103, -8.613], [-1.528, 3.202, -8.646], [-4.762, 3.203, -8.631], [-7.873, 5.087, -8.589], [-1.545, 5.096, -8.562], [-4.738, 5.087, -8.54], [-0.001, 0.571, -7.714], [0.024, 5.686, -7.713], [-6.313, 5.683, -7.704], [-3.143, 5.66, -7.7], [-3.142, 2.555, -7.747], [-6.295, 7.642, -7.742], [-3.156, 7.625, -7.705], [0.009, 2.536, -7.706], [-3.144, 5.095, -5.874], [-3.145, 3.204, -5.924], [0.006, 5.11, -5.883], [0.004, 3.215, -5.909], [-6.295, 5.107, -5.877], [-3.151, 8.311, -5.908], [-0.001, 0.004, -5.884], [-6.291, 8.306, -5.931], [-4.718, 2.55, -4.994], [-1.573, 5.681, -4.994], [-1.573, 2.55, -4.994], [1.573, 5.681, -4.994], [-4.718, 7.647, -4.994], [-4.718, 5.681, -4.994], [1.573, 2.55, -4.994], [-7.864, 5.681, -4.994], [-1.573, 5.109, -3.178], [-1.573, 3.217, -3.178], [1.573, 5.109, -3.178], [1.573, 3.217, -3.178], [-4.718, 5.109, -3.178], [-4.718, 3.217, -3.178], [-7.864, 5.109, -3.178], [-4.718, 8.314, -3.178], [-3.145, 2.55, -2.27], [0.0, 5.681, -2.27], [0.0, 2.55, -2.27], [0.0, 0.584, -2.27], [-3.145, 7.647, -2.27], [-3.145, 5.681, -2.27], [-6.291, 7.647, -2.27], [-6.291, 5.681, -2.27], [0.0, 5.109, -0.454], [0.0, 3.217, -0.454], [0.0, 0.012, -0.454], [-6.291, 8.314, -0.454], [-3.145, 5.109, -0.454], [-3.145, 3.217, -0.454], [-6.291, 5.109, -0.454], [-3.145, 8.314, -0.454], [-1.573, 2.55, 0.454], [1.573, 5.681, 0.454], [1.573, 2.55, 0.454], [-7.864, 5.681, 0.454], [-4.718, 2.55, 0.454], [-1.573, 5.681, 0.454], [-4.718, 7.647, 0.454], [-4.718, 5.681, 0.454], [1.573, 5.109, 2.27], [1.573, 3.217, 2.27], [-7.864, 5.109, 2.27], [-4.718, 8.314, 2.27], [-1.573, 5.109, 2.27], [-1.573, 3.217, 2.27], [-4.718, 5.109, 2.27], [-4.718, 3.217, 2.27], [0.0, 2.55, 3.178], [0.0, 0.584, 3.178], [-6.291, 7.647, 3.178], [-6.291, 5.681, 3.178], [-3.145, 2.55, 3.178], [0.0, 5.681, 3.178], [-3.145, 7.647, 3.178], [-3.145, 5.681, 3.178], [0.0, 0.012, 4.994], [-6.291, 8.314, 4.994], [-6.291, 5.109, 4.994], [-3.145, 8.314, 4.994], [0.0, 5.109, 4.994], [0.0, 3.217, 4.994], [-3.145, 5.109, 4.994], [-3.145, 3.217, 4.994], [1.573, 2.551, 5.889], [-7.864, 5.685, 5.901], [-4.716, 7.65, 5.894], [-4.719, 5.688, 5.9], [-1.574, 2.553, 5.892], [1.572, 5.689, 5.899], [-4.718, 2.551, 5.893], [-1.573, 5.686, 5.903], [-4.718, 5.11, 7.715], [1.571, 5.114, 7.715], [-7.864, 5.111, 7.719], [-1.571, 5.112, 7.724], [1.577, 3.219, 7.705], [-1.577, 3.22, 7.712], [-4.72, 3.217, 7.714], [-4.712, 8.314, 7.72], [0.001, 2.55, 8.589], [-6.29, 7.642, 8.596], [-0.001, 0.589, 8.623], [-6.291, 5.68, 8.627], [-3.15, 5.68, 8.628], [0.002, 5.686, 8.631], [-3.148, 2.543, 8.605], [-3.138, 7.638, 8.61], [0.03, 3.249, 10.404], [-6.3, 8.338, 10.425], [-3.17, 3.222, 10.435], [-6.279, 5.103, 10.459], [3.125, 5.127, 10.46], [-3.158, 5.108, 10.463], [-3.117, 8.317, 10.456], [0.016, 5.133, 10.479], [-4.718, 7.674, 11.238], [-4.727, 5.758, 11.264], [-7.86, 7.602, 11.273], [-1.555, 2.613, 11.262], [1.582, 5.791, 11.279], [-7.862, 5.666, 11.282], [-1.582, 5.642, 11.312], [-1.556, 7.576, 11.361], [-1.84, 4.677, 13.274], [-4.926, 6.249, 13.342], [-7.895, 5.248, 13.37], [-1.382, 1.174, 13.394], [1.342, 3.048, 13.602], [-4.777, 3.483, 13.606], [-5.834, 8.316, 14.154], [-2.79, 6.626, 14.275], [0.165, 4.863, 14.451], [-2.737, 2.92, 14.536], [-6.122, 4.889, 14.996], [0.317, 1.46, 15.028], [-4.925, 6.773, 16.13], [-5.175, 9.656, 16.153], [-1.74, 5.083, 16.165], [-2.13, 1.223, 16.213], [1.354, 3.425, 16.36], [-2.172, 7.967, 16.324], [-0.843, 3.128, 17.289], [-3.974, 4.757, 17.199], [-7.082, 6.547, 17.3], [2.391, 4.866, 17.924], [-0.819, 6.545, 17.861], [-3.968, 8.202, 17.894], [1.07, 2.874, 19.096], [-2.083, 4.596, 19.02], [-5.199, 6.276, 18.997], [-1.698, 1.707, 19.05], [-4.842, 3.405, 19.101], [-7.963, 5.088, 19.031], [0.151, 4.864, 20.133], [-2.968, 6.576, 20.159], [-6.119, 8.249, 20.156], [0.155, 1.447, 20.793], [-2.984, 3.17, 20.765], [-6.123, 4.866, 20.778], [1.437, 3.38, 21.871], [-1.718, 5.107, 21.908], [-4.857, 6.802, 21.858], [1.042, 6.288, 21.89], [-2.078, 8.003, 21.973], [-5.221, 9.695, 21.928], [-0.814, 3.13, 22.997], [-3.918, 4.828, 23.001], [-7.09, 6.496, 23.083]]}, "structure_relaxed_in_r2scan": {"lattice_angstrom": [[3.145, 5.098, 0.0], [-9.436, 5.098, 0.0], [3.189, -3.278, 39.747]], "species": ["As", "As", "As", "Rh", "Rh", "Rh", "Rh", "Rh", "Rh", "As", "As", "As", "As", "As", "As", "N", "N", "N", "Al", "Al", "Al", "N", "Al", "Ga", "Ga", "N", "Ga", "Ga", "N", "N", "N", "N", "N", "Al", "N", "N", "Al", "Al", "Al", "N", "N", "N", "N", "Ga", "Ga", "Ga", "Ga", "Al", "N", "Al", "N", "Al", "N", "Al", "N", "Ga", "N", "Ga", "N", "Ga", "N", "Ga", "N", "Al", "N", "Al", "N", "Al", "N", "Al", "N", "Ga", "N", "Ga", "N", "Ga", "N", "Ga", "N", "Al", "N", "Al", "N", "Al", "N", "Al", "N", "Ga", "N", "Ga", "N", "Ga", "N", "Ga", "N", "Al", "N", "Al", "N", "Al", "N", "Al", "N", "Ga", "N", "Ga", "N", "Ga", "N", "Ga", "N", "Al", "N", "Al", "N", "Al", "N", "Al", "N", "Ga", "N", "Ga", "N", "Ga", "N", "Ga", "N", "Al", "Al", "Al", "Al", "N", "N", "N", "N", "Ga", "Ga", "N", "N", "N", "N", "Ga", "Ga", "N", "N", "N", "Al", "Al", "Al", "N", "Al", "Ga", "N", "Ga", "Ga", "N", "N", "N", "Ga", "Rh", "Rh", "Rh", "Rh", "Rh", "Rh", "As", "As", "As", "As", "As", "As", "Rh", "Rh", "Rh", "Rh", "Rh", "Rh", "As", "As", "As", "As", "As", "As", "Rh", "Rh", "Rh", "Rh", "Rh", "Rh", "As", "As", "As", "As", "As", "As", "Rh", "Rh", "Rh", "Rh", "Rh", "Rh", "As", "As", "As"], "cartesian_positions_angstrom": [[-4.044, 3.065, -16.16], [-0.899, 1.353, -16.087], [-7.186, 4.747, -16.09], [-1.975, 6.222, -15.077], [1.036, 4.516, -14.95], [-4.91, 5.05, -15.052], [-5.279, 7.94, -14.928], [-8.08, 6.725, -14.872], [-1.857, 3.274, -14.772], [-6.2, 9.923, -13.828], [-3.049, 8.164, -13.78], [0.086, 6.396, -13.713], [-3.098, 4.916, -13.499], [0.066, 3.028, -13.382], [-6.185, 6.383, -13.4], [-3.149, 8.365, -11.423], [0.014, 3.336, -11.507], [-6.303, 8.24, -11.277], [-6.283, 10.047, -11.277], [0.005, 5.282, -11.33], [-6.282, 5.119, -11.22], [-3.155, 3.198, -11.183], [-3.15, 4.997, -11.093], [-4.706, 7.653, -10.5], [-1.606, 7.673, -10.475], [1.617, 5.707, -10.47], [-7.861, 7.64, -10.485], [-1.564, 2.575, -10.49], [-7.903, 5.686, -10.441], [-1.566, 5.708, -10.403], [-4.714, 5.697, -10.367], [-4.704, 8.307, -8.636], [1.543, 3.214, -8.654], [1.578, 5.108, -8.625], [-1.531, 3.214, -8.641], [-4.746, 3.21, -8.607], [-7.874, 5.096, -8.605], [-1.552, 5.108, -8.588], [-4.728, 5.098, -8.564], [-0.004, 0.579, -7.714], [0.018, 5.695, -7.718], [-6.308, 5.692, -7.709], [-3.138, 5.672, -7.7], [-3.14, 2.564, -7.747], [-6.295, 7.656, -7.747], [-3.154, 7.641, -7.706], [0.006, 2.544, -7.708], [-3.143, 5.1, -5.888], [-3.142, 3.206, -5.912], [0.004, 5.112, -5.898], [0.001, 3.215, -5.898], [-6.295, 5.109, -5.892], [-3.148, 8.312, -5.892], [-0.002, 0.004, -5.896], [-6.293, 8.305, -5.916], [-4.718, 2.55, -4.994], [-1.573, 5.681, -4.994], [-1.573, 2.55, -4.994], [1.573, 5.681, -4.994], [-4.718, 7.647, -4.994], [-4.718, 5.681, -4.994], [1.573, 2.55, -4.994], [-7.864, 5.681, -4.994], [-1.573, 5.109, -3.178], [-1.573, 3.217, -3.178], [1.573, 5.109, -3.178], [1.573, 3.217, -3.178], [-4.718, 5.109, -3.178], [-4.718, 3.217, -3.178], [-7.864, 5.109, -3.178], [-4.718, 8.314, -3.178], [-3.145, 2.55, -2.27], [0.0, 5.681, -2.27], [0.0, 2.55, -2.27], [0.0, 0.584, -2.27], [-3.145, 7.647, -2.27], [-3.145, 5.681, -2.27], [-6.291, 7.647, -2.27], [-6.291, 5.681, -2.27], [0.0, 5.109, -0.454], [0.0, 3.217, -0.454], [0.0, 0.012, -0.454], [-6.291, 8.314, -0.454], [-3.145, 5.109, -0.454], [-3.145, 3.217, -0.454], [-6.291, 5.109, -0.454], [-3.145, 8.314, -0.454], [-1.573, 2.55, 0.454], [1.573, 5.681, 0.454], [1.573, 2.55, 0.454], [-7.864, 5.681, 0.454], [-4.718, 2.55, 0.454], [-1.573, 5.681, 0.454], [-4.718, 7.647, 0.454], [-4.718, 5.681, 0.454], [1.573, 5.109, 2.27], [1.573, 3.217, 2.27], [-7.864, 5.109, 2.27], [-4.718, 8.314, 2.27], [-1.573, 5.109, 2.27], [-1.573, 3.217, 2.27], [-4.718, 5.109, 2.27], [-4.718, 3.217, 2.27], [0.0, 2.55, 3.178], [0.0, 0.584, 3.178], [-6.291, 7.647, 3.178], [-6.291, 5.681, 3.178], [-3.145, 2.55, 3.178], [0.0, 5.681, 3.178], [-3.145, 7.647, 3.178], [-3.145, 5.681, 3.178], [0.0, 0.012, 4.994], [-6.291, 8.314, 4.994], [-6.291, 5.109, 4.994], [-3.145, 8.314, 4.994], [0.0, 5.109, 4.994], [0.0, 3.217, 4.994], [-3.145, 5.109, 4.994], [-3.145, 3.217, 4.994], [1.573, 2.548, 5.897], [-7.863, 5.684, 5.896], [-4.716, 7.647, 5.901], [-4.719, 5.686, 5.896], [-1.573, 2.55, 5.899], [1.573, 5.686, 5.894], [-4.718, 2.548, 5.901], [-1.573, 5.685, 5.898], [-4.719, 5.11, 7.715], [1.572, 5.113, 7.714], [-7.863, 5.11, 7.718], [-1.572, 5.111, 7.722], [1.579, 3.216, 7.707], [-1.572, 3.217, 7.711], [-4.716, 3.215, 7.715], [-4.71, 8.311, 7.719], [0.002, 2.55, 8.606], [-6.289, 7.642, 8.606], [0.001, 0.593, 8.607], [-6.292, 5.683, 8.617], [-3.15, 5.685, 8.614], [0.003, 5.686, 8.612], [-3.141, 2.54, 8.617], [-3.134, 7.638, 8.62], [0.034, 3.246, 10.409], [-6.295, 8.345, 10.422], [-3.164, 3.219, 10.426], [-6.278, 5.109, 10.455], [3.124, 5.134, 10.445], [-3.16, 5.107, 10.453], [-3.112, 8.324, 10.455], [0.007, 5.128, 10.464], [-4.713, 7.683, 11.243], [-4.727, 5.762, 11.253], [-7.85, 7.612, 11.295], [-1.552, 2.64, 11.32], [1.576, 5.804, 11.241], [-7.865, 5.68, 11.266], [-1.584, 5.649, 11.285], [-1.547, 7.565, 11.362], [-1.871, 4.592, 13.232], [-4.956, 6.265, 13.331], [-7.93, 5.258, 13.339], [-1.425, 0.997, 13.345], [1.252, 3.025, 13.632], [-4.852, 3.481, 13.583], [-5.893, 8.326, 14.121], [-2.81, 6.592, 14.254], [0.066, 4.815, 14.486], [-2.792, 2.778, 14.32], [-6.148, 4.921, 14.98], [0.217, 1.44, 15.032], [-4.981, 6.808, 16.132], [-5.182, 9.7, 16.131], [-1.776, 5.163, 16.178], [-2.109, 1.258, 16.138], [1.302, 3.448, 16.371], [-2.227, 7.994, 16.284], [-0.915, 3.179, 17.247], [-4.006, 4.787, 17.154], [-7.129, 6.577, 17.267], [2.362, 4.901, 17.895], [-0.842, 6.616, 17.812], [-4.001, 8.231, 17.878], [1.059, 2.908, 19.09], [-2.133, 4.622, 19.003], [-5.236, 6.304, 18.991], [-1.749, 1.746, 18.998], [-4.896, 3.466, 19.04], [-7.994, 5.122, 18.988], [0.111, 4.899, 20.124], [-3.004, 6.617, 20.149], [-6.128, 8.283, 20.156], [0.119, 1.471, 20.754], [-3.036, 3.212, 20.747], [-6.158, 4.895, 20.772], [1.44, 3.447, 21.844], [-1.76, 5.185, 21.886], [-4.857, 6.866, 21.899], [1.017, 6.34, 21.842], [-2.118, 8.047, 21.942], [-5.269, 9.742, 21.943], [-0.828, 3.205, 22.959], [-3.965, 4.87, 23.01], [-7.116, 6.551, 23.001]]}}, {"contact_face": "(010)", "contact_strains_percent": [-0.3, -7.0], "area_angstrom2": 64.1, "formula": "Al36As28Ga36N72Rh28", "electron_barrier_eV": 1.84, "hole_barrier_eV": 2.34, "interface_energy_J_per_m2": 1.87, "rough_electron_barrier_at_the_opposite_face_eV": 1.6, "k_mesh": [4, 4, 1], "largest_force_eV_per_angstrom": 0.098, "relaxation_settled": true, "thickest_mixed_layer_angstrom": 0.0, "contact_atoms": 56, "contact_atoms_over_3.6_angstrom_from_the_semiconductors": 40, "structure_from_the_learned_potential": {"lattice_angstrom": [[3.145, 5.098, 0.0], [-9.436, 5.098, 0.0], [0.011, -0.073, 38.159]], "species": ["As", "As", "Rh", "Rh", "As", "As", "Rh", "Rh", "Rh", "Rh", "Rh", "As", "As", "As", "As", "Rh", "N", "N", "Al", "N", "N", "Al", "Al", "Al", "Ga", "Ga", "N", "Ga", "Ga", "N", "N", "N", "N", "N", "Al", "Al", "N", "N", "Al", "Al", "N", "N", "Ga", "N", "Ga", "N", "Ga", "Ga", "Al", "N", "Al", "N", "Al", "N", "Al", "N", "Ga", "N", "Ga", "N", "Ga", "N", "Ga", "N", "Al", "N", "Al", "N", "Al", "N", "Al", "N", "Ga", "N", "Ga", "N", "Ga", "N", "Ga", "N", "Al", "N", "Al", "N", "Al", "N", "Al", "N", "Ga", "N", "Ga", "N", "Ga", "N", "Ga", "N", "Al", "N", "Al", "N", "Al", "N", "Al", "N", "Ga", "N", "Ga", "N", "Ga", "N", "Ga", "N", "Al", "N", "Al", "N", "Al", "N", "Al", "N", "Ga", "N", "Ga", "N", "Ga", "N", "Ga", "N", "Al", "Al", "N", "Al", "N", "Al", "N", "N", "N", "N", "Ga", "Ga", "Ga", "Ga", "N", "N", "N", "Al", "N", "Al", "N", "N", "Al", "Al", "Ga", "N", "N", "Ga", "N", "Ga", "N", "Ga", "Rh", "As", "As", "As", "As", "Rh", "Rh", "Rh", "Rh", "Rh", "As", "As", "Rh", "As", "As", "Rh", "Rh", "Rh", "As", "As", "As", "As", "Rh", "Rh", "Rh", "Rh", "As", "As", "As", "As", "Rh", "Rh", "Rh", "Rh", "As", "As", "As", "As", "Rh", "Rh"], "cartesian_positions_angstrom": [[0.801, 6.16, -15.374], [-7.208, 8.344, -15.388], [-6.77, 6.023, -15.4], [0.023, 1.738, -15.295], [-2.753, 5.778, -15.201], [-3.988, 8.608, -15.273], [-4.786, 4.17, -15.127], [-2.101, 3.464, -15.066], [-0.827, 5.584, -13.66], [1.81, 4.868, -13.675], [-5.602, 8.19, -13.583], [-8.376, 5.525, -13.502], [-5.15, 5.832, -13.357], [-0.057, 3.35, -13.374], [-3.689, 2.787, -13.271], [-3.013, 7.163, -13.237], [-3.197, 3.35, -11.49], [-0.04, 3.196, -11.432], [-3.112, 5.289, -11.358], [-6.278, 8.264, -11.387], [-3.152, 8.292, -11.341], [-0.015, 5.13, -11.32], [-6.245, 5.044, -11.227], [-6.281, 10.106, -11.234], [-7.846, 7.594, -10.544], [-1.623, 2.564, -10.534], [1.562, 5.705, -10.463], [-4.722, 7.64, -10.446], [-1.591, 7.699, -10.431], [-1.538, 5.726, -10.388], [-7.852, 5.653, -10.401], [-4.686, 5.685, -10.353], [-1.592, 3.209, -8.704], [1.559, 3.202, -8.707], [1.566, 5.094, -8.612], [-1.572, 5.107, -8.591], [-4.705, 3.219, -8.614], [-4.72, 8.305, -8.618], [-7.857, 5.092, -8.575], [-4.701, 5.11, -8.56], [-0.012, 0.58, -7.726], [0.007, 5.671, -7.715], [-0.006, 2.546, -7.757], [-6.292, 5.683, -7.698], [-6.305, 7.648, -7.731], [-3.128, 5.684, -7.69], [-3.137, 2.54, -7.718], [-3.145, 7.647, -7.708], [-3.142, 5.104, -5.88], [-3.141, 3.209, -5.912], [0.002, 5.101, -5.891], [-0.004, 3.205, -5.935], [-6.29, 5.107, -5.883], [-3.144, 8.312, -5.901], [-0.002, 0.01, -5.894], [-6.297, 8.311, -5.916], [-4.718, 2.55, -4.994], [-1.573, 5.681, -4.994], [-1.573, 2.55, -4.994], [1.573, 5.681, -4.994], [-4.718, 7.647, -4.994], [-4.718, 5.681, -4.994], [1.573, 2.55, -4.994], [-7.864, 5.681, -4.994], [-1.573, 5.109, -3.178], [-1.573, 3.217, -3.178], [1.573, 5.109, -3.178], [1.573, 3.217, -3.178], [-4.718, 5.109, -3.178], [-4.718, 3.217, -3.178], [-7.864, 5.109, -3.178], [-4.718, 8.314, -3.178], [-3.145, 2.55, -2.27], [0.0, 5.681, -2.27], [0.0, 2.55, -2.27], [0.0, 0.584, -2.27], [-3.145, 7.647, -2.27], [-3.145, 5.681, -2.27], [-6.291, 7.647, -2.27], [-6.291, 5.681, -2.27], [0.0, 5.109, -0.454], [0.0, 3.217, -0.454], [0.0, 0.012, -0.454], [-6.291, 8.314, -0.454], [-3.145, 5.109, -0.454], [-3.145, 3.217, -0.454], [-6.291, 5.109, -0.454], [-3.145, 8.314, -0.454], [-1.573, 2.55, 0.454], [1.573, 5.681, 0.454], [1.573, 2.55, 0.454], [-7.864, 5.681, 0.454], [-4.718, 2.55, 0.454], [-1.573, 5.681, 0.454], [-4.718, 7.647, 0.454], [-4.718, 5.681, 0.454], [1.573, 5.109, 2.27], [1.573, 3.217, 2.27], [-7.864, 5.109, 2.27], [-4.718, 8.314, 2.27], [-1.573, 5.109, 2.27], [-1.573, 3.217, 2.27], [-4.718, 5.109, 2.27], [-4.718, 3.217, 2.27], [0.0, 2.55, 3.178], [0.0, 0.584, 3.178], [-6.291, 7.647, 3.178], [-6.291, 5.681, 3.178], [-3.145, 2.55, 3.178], [0.0, 5.681, 3.178], [-3.145, 7.647, 3.178], [-3.145, 5.681, 3.178], [0.0, 0.012, 4.994], [-6.291, 8.314, 4.994], [-6.291, 5.109, 4.994], [-3.145, 8.314, 4.994], [0.0, 5.109, 4.994], [0.0, 3.217, 4.994], [-3.145, 5.109, 4.994], [-3.145, 3.217, 4.994], [1.574, 2.549, 5.884], [-7.859, 5.683, 5.905], [-4.717, 7.645, 5.892], [-4.721, 5.681, 5.924], [-1.573, 2.552, 5.889], [1.573, 5.689, 5.896], [-4.719, 2.554, 5.899], [-1.579, 5.688, 5.91], [1.573, 5.114, 7.701], [-7.858, 5.107, 7.71], [1.586, 3.221, 7.695], [-1.582, 5.112, 7.723], [-1.573, 3.219, 7.708], [-4.722, 5.109, 7.743], [-4.71, 8.31, 7.716], [-4.724, 3.215, 7.734], [-0.002, 5.682, 8.606], [0.013, 0.594, 8.6], [0.016, 2.554, 8.582], [-3.134, 2.537, 8.598], [-6.292, 7.651, 8.598], [-3.152, 7.64, 8.618], [-3.159, 5.68, 8.678], [-6.305, 5.684, 8.676], [0.026, 3.208, 10.385], [3.12, 5.149, 10.405], [-6.255, 8.35, 10.399], [-0.004, 5.095, 10.431], [-3.127, 3.193, 10.436], [-3.15, 8.348, 10.473], [-6.325, 5.134, 10.495], [-3.124, 5.069, 10.51], [-1.571, 7.561, 11.253], [1.567, 5.673, 11.265], [-1.559, 5.659, 11.324], [-1.533, 2.485, 11.298], [-4.751, 5.685, 11.372], [-4.721, 7.706, 11.355], [-7.912, 5.804, 11.412], [1.613, 2.732, 11.414], [1.725, 4.589, 13.233], [-8.397, 5.286, 13.224], [-4.765, 5.825, 13.336], [-0.433, 3.23, 13.404], [-3.642, 2.903, 13.547], [-0.886, 5.569, 13.577], [-2.896, 7.343, 13.694], [-5.53, 8.079, 13.682], [-6.806, 5.937, 15.02], [-0.052, 1.552, 15.117], [-7.447, 8.261, 15.192], [0.748, 5.98, 15.261], [-4.686, 4.219, 15.313], [-2.49, 5.724, 15.4], [-3.904, 8.641, 15.386], [-2.043, 3.404, 15.441], [1.826, 4.73, 17.115], [-2.845, 7.333, 17.24], [-0.274, 3.148, 17.153], [-4.97, 5.729, 17.205], [-8.384, 5.431, 17.068], [-3.632, 2.862, 17.261], [-5.567, 8.011, 17.075], [-0.854, 5.44, 17.379], [-0.033, 1.599, 19.011], [-4.751, 4.147, 19.146], [-7.337, 8.27, 19.019], [-2.624, 5.714, 19.143], [0.75, 6.044, 19.125], [-3.972, 8.597, 19.043], [-2.075, 3.413, 19.276], [-6.792, 5.966, 18.908], [1.871, 4.782, 20.929], [-2.895, 7.279, 21.036], [-0.25, 3.177, 20.968], [-5.005, 5.694, 21.013], [-8.347, 5.416, 20.918], [-3.674, 2.87, 21.092], [-5.572, 7.989, 20.802], [-0.857, 5.456, 21.118]]}, "structure_relaxed_in_r2scan": {"lattice_angstrom": [[3.145, 5.098, 0.0], [-9.436, 5.098, 0.0], [0.011, -0.083, 38.229]], "species": ["As", "As", "Rh", "Rh", "As", "As", "Rh", "Rh", "Rh", "Rh", "Rh", "As", "As", "As", "As", "Rh", "N", "N", "Al", "N", "N", "Al", "Al", "Al", "Ga", "Ga", "N", "Ga", "Ga", "N", "N", "N", "N", "N", "Al", "Al", "N", "N", "Al", "Al", "N", "N", "Ga", "N", "Ga", "N", "Ga", "Ga", "Al", "N", "Al", "N", "Al", "N", "Al", "N", "Ga", "N", "Ga", "N", "Ga", "N", "Ga", "N", "Al", "N", "Al", "N", "Al", "N", "Al", "N", "Ga", "N", "Ga", "N", "Ga", "N", "Ga", "N", "Al", "N", "Al", "N", "Al", "N", "Al", "N", "Ga", "N", "Ga", "N", "Ga", "N", "Ga", "N", "Al", "N", "Al", "N", "Al", "N", "Al", "N", "Ga", "N", "Ga", "N", "Ga", "N", "Ga", "N", "Al", "N", "Al", "N", "Al", "N", "Al", "N", "Ga", "N", "Ga", "N", "Ga", "N", "Ga", "N", "Al", "Al", "N", "Al", "N", "Al", "N", "N", "N", "N", "Ga", "Ga", "Ga", "Ga", "N", "N", "N", "Al", "N", "Al", "N", "N", "Al", "Al", "Ga", "N", "N", "Ga", "N", "Ga", "N", "Ga", "Rh", "As", "As", "As", "As", "Rh", "Rh", "Rh", "Rh", "Rh", "As", "As", "Rh", "As", "As", "Rh", "Rh", "Rh", "As", "As", "As", "As", "Rh", "Rh", "Rh", "Rh", "As", "As", "As", "As", "Rh", "Rh", "Rh", "Rh", "As", "As", "As", "As", "Rh", "Rh"], "cartesian_positions_angstrom": [[0.812, 6.154, -15.427], [-7.236, 8.34, -15.432], [-6.78, 6.017, -15.471], [0.017, 1.769, -15.294], [-2.746, 5.795, -15.197], [-3.981, 8.634, -15.268], [-4.778, 4.207, -15.128], [-2.111, 3.475, -15.082], [-0.803, 5.599, -13.677], [1.829, 4.861, -13.726], [-5.593, 8.201, -13.611], [-8.383, 5.535, -13.496], [-5.187, 5.854, -13.377], [-0.048, 3.378, -13.382], [-3.712, 2.802, -13.281], [-3.013, 7.162, -13.241], [-3.206, 3.357, -11.503], [-0.033, 3.203, -11.438], [-3.112, 5.304, -11.36], [-6.27, 8.27, -11.374], [-3.144, 8.281, -11.318], [-0.012, 5.146, -11.334], [-6.249, 5.039, -11.24], [-6.292, 10.114, -11.251], [-7.837, 7.596, -10.548], [-1.622, 2.566, -10.548], [1.557, 5.712, -10.446], [-4.725, 7.644, -10.444], [-1.583, 7.697, -10.424], [-1.536, 5.729, -10.377], [-7.854, 5.652, -10.395], [-4.69, 5.686, -10.346], [-1.591, 3.21, -8.707], [1.558, 3.204, -8.7], [1.563, 5.1, -8.619], [-1.572, 5.109, -8.597], [-4.7, 3.222, -8.602], [-4.718, 8.307, -8.602], [-7.857, 5.095, -8.581], [-4.7, 5.115, -8.565], [-0.013, 0.583, -7.721], [0.006, 5.675, -7.707], [-0.007, 2.546, -7.763], [-6.291, 5.686, -7.692], [-6.307, 7.648, -7.732], [-3.127, 5.686, -7.684], [-3.133, 2.54, -7.719], [-3.144, 7.647, -7.707], [-3.142, 5.104, -5.884], [-3.139, 3.209, -5.908], [0.001, 5.101, -5.894], [-0.004, 3.204, -5.932], [-6.291, 5.108, -5.886], [-3.143, 8.312, -5.895], [-0.003, 0.011, -5.898], [-6.297, 8.311, -5.911], [-4.718, 2.55, -4.994], [-1.573, 5.681, -4.994], [-1.573, 2.55, -4.994], [1.573, 5.681, -4.994], [-4.718, 7.647, -4.994], [-4.718, 5.681, -4.994], [1.573, 2.55, -4.994], [-7.864, 5.681, -4.994], [-1.573, 5.109, -3.178], [-1.573, 3.217, -3.178], [1.573, 5.109, -3.178], [1.573, 3.217, -3.178], [-4.718, 5.109, -3.178], [-4.718, 3.217, -3.178], [-7.864, 5.109, -3.178], [-4.718, 8.314, -3.178], [-3.145, 2.55, -2.27], [0.0, 5.681, -2.27], [0.0, 2.55, -2.27], [0.0, 0.584, -2.27], [-3.145, 7.647, -2.27], [-3.145, 5.681, -2.27], [-6.291, 7.647, -2.27], [-6.291, 5.681, -2.27], [0.0, 5.109, -0.454], [0.0, 3.217, -0.454], [0.0, 0.012, -0.454], [-6.291, 8.314, -0.454], [-3.145, 5.109, -0.454], [-3.145, 3.217, -0.454], [-6.291, 5.109, -0.454], [-3.145, 8.314, -0.454], [-1.573, 2.55, 0.454], [1.573, 5.681, 0.454], [1.573, 2.55, 0.454], [-7.864, 5.681, 0.454], [-4.718, 2.55, 0.454], [-1.573, 5.681, 0.454], [-4.718, 7.647, 0.454], [-4.718, 5.681, 0.454], [1.573, 5.109, 2.27], [1.573, 3.217, 2.27], [-7.864, 5.109, 2.27], [-4.718, 8.314, 2.27], [-1.573, 5.109, 2.27], [-1.573, 3.217, 2.27], [-4.718, 5.109, 2.27], [-4.718, 3.217, 2.27], [0.0, 2.55, 3.178], [0.0, 0.584, 3.178], [-6.291, 7.647, 3.178], [-6.291, 5.681, 3.178], [-3.145, 2.55, 3.178], [0.0, 5.681, 3.178], [-3.145, 7.647, 3.178], [-3.145, 5.681, 3.178], [0.0, 0.012, 4.994], [-6.291, 8.314, 4.994], [-6.291, 5.109, 4.994], [-3.145, 8.314, 4.994], [0.0, 5.109, 4.994], [0.0, 3.217, 4.994], [-3.145, 5.109, 4.994], [-3.145, 3.217, 4.994], [1.575, 2.548, 5.886], [-7.858, 5.684, 5.898], [-4.716, 7.643, 5.893], [-4.722, 5.679, 5.919], [-1.573, 2.552, 5.893], [1.575, 5.689, 5.888], [-4.719, 2.552, 5.904], [-1.579, 5.688, 5.903], [1.574, 5.112, 7.699], [-7.856, 5.104, 7.708], [1.589, 3.219, 7.69], [-1.583, 5.109, 7.723], [-1.574, 3.216, 7.705], [-4.725, 5.104, 7.745], [-4.708, 8.307, 7.708], [-4.725, 3.21, 7.73], [0.001, 5.679, 8.591], [0.017, 0.594, 8.588], [0.018, 2.554, 8.583], [-3.136, 2.533, 8.608], [-6.289, 7.648, 8.598], [-3.154, 7.636, 8.625], [-3.162, 5.676, 8.668], [-6.306, 5.685, 8.672], [0.028, 3.203, 10.374], [3.126, 5.143, 10.398], [-6.248, 8.347, 10.384], [-0.004, 5.089, 10.423], [-3.136, 3.179, 10.436], [-3.157, 8.348, 10.453], [-6.325, 5.131, 10.5], [-3.12, 5.056, 10.504], [-1.591, 7.552, 11.274], [1.573, 5.662, 11.241], [-1.553, 5.651, 11.294], [-1.532, 2.476, 11.301], [-4.744, 5.687, 11.37], [-4.716, 7.718, 11.367], [-7.918, 5.81, 11.424], [1.618, 2.748, 11.416], [1.724, 4.571, 13.22], [-8.419, 5.279, 13.226], [-4.756, 5.842, 13.333], [-0.461, 3.243, 13.406], [-3.643, 2.91, 13.52], [-0.868, 5.58, 13.595], [-2.878, 7.331, 13.716], [-5.514, 8.074, 13.682], [-6.825, 5.938, 15.024], [-0.049, 1.586, 15.123], [-7.449, 8.271, 15.18], [0.746, 6.009, 15.254], [-4.699, 4.24, 15.298], [-2.516, 5.716, 15.422], [-3.898, 8.624, 15.417], [-2.052, 3.394, 15.491], [1.804, 4.718, 17.098], [-2.879, 7.312, 17.337], [-0.281, 3.168, 17.162], [-4.994, 5.752, 17.21], [-8.391, 5.455, 17.073], [-3.673, 2.896, 17.28], [-5.544, 8.066, 17.196], [-0.853, 5.474, 17.376], [-0.008, 1.65, 19.034], [-4.727, 4.201, 19.193], [-7.329, 8.276, 19.025], [-2.614, 5.723, 19.194], [0.759, 6.062, 19.116], [-3.96, 8.613, 19.106], [-2.089, 3.403, 19.286], [-6.808, 5.953, 18.931], [1.844, 4.763, 20.889], [-2.915, 7.265, 21.115], [-0.273, 3.197, 21.015], [-5.004, 5.714, 21.07], [-8.382, 5.442, 20.948], [-3.676, 2.899, 21.139], [-5.57, 8.02, 20.845], [-0.828, 5.51, 21.035]]}}, {"contact_face": "(001)", "contact_strains_percent": [6.6, -2.2], "area_angstrom2": 64.1, "formula": "Al36As29Ga36N72Rh30", "electron_barrier_eV": 2.1, "hole_barrier_eV": 2.09, "interface_energy_J_per_m2": 1.97, "rough_electron_barrier_at_the_opposite_face_eV": 1.79, "k_mesh": [4, 4, 1], "largest_force_eV_per_angstrom": 0.025, "relaxation_settled": true, "thickest_mixed_layer_angstrom": 0.0, "contact_atoms": 59, "contact_atoms_over_3.6_angstrom_from_the_semiconductors": 42, "structure_from_the_learned_potential": {"lattice_angstrom": [[3.145, 5.098, 0.0], [-9.436, 5.098, 0.0], [-3.048, 3.307, 39.819]], "species": ["As", "As", "As", "As", "As", "As", "Rh", "Rh", "Rh", "Rh", "Rh", "Rh", "As", "As", "As", "Al", "N", "N", "Al", "N", "N", "Al", "Al", "N", "Ga", "Ga", "N", "Ga", "Ga", "N", "N", "Al", "N", "N", "Al", "N", "N", "Al", "Al", "N", "N", "N", "N", "Ga", "Ga", "Ga", "Ga", "Al", "N", "Al", "N", "Al", "N", "Al", "N", "Ga", "N", "Ga", "N", "Ga", "N", "Ga", "N", "Al", "N", "Al", "N", "Al", "N", "Al", "N", "Ga", "N", "Ga", "N", "Ga", "N", "Ga", "N", "Al", "N", "Al", "N", "Al", "N", "Al", "N", "Ga", "N", "Ga", "N", "Ga", "N", "Ga", "N", "Al", "N", "Al", "N", "Al", "N", "Al", "N", "Ga", "N", "Ga", "N", "Ga", "N", "Ga", "N", "Al", "N", "Al", "N", "Al", "N", "Al", "N", "Ga", "N", "Ga", "N", "Ga", "N", "Ga", "N", "Al", "Al", "Al", "Al", "N", "N", "N", "N", "N", "N", "Ga", "N", "Ga", "N", "Ga", "Ga", "Al", "Al", "N", "Al", "N", "Al", "N", "N", "N", "Ga", "N", "N", "N", "Ga", "Ga", "Ga", "As", "As", "Rh", "Rh", "Rh", "Rh", "Rh", "Rh", "As", "As", "As", "As", "As", "As", "Rh", "Rh", "Rh", "Rh", "Rh", "Rh", "As", "As", "As", "As", "As", "As", "Rh", "Rh", "Rh", "Rh", "Rh", "Rh", "As", "As", "As", "As", "As", "As", "Rh", "Rh", "Rh", "Rh", "Rh", "Rh"], "cartesian_positions_angstrom": [[-2.097, 7.25, -16.136], [0.906, 5.363, -15.988], [-5.245, 8.908, -15.913], [-1.767, 4.201, -15.047], [-4.822, 6.007, -14.914], [1.418, 2.522, -14.799], [-1.235, 1.876, -14.569], [-4.524, 3.638, -14.432], [-7.004, 5.278, -14.032], [0.311, 4.403, -13.779], [-2.584, 6.035, -13.796], [-5.875, 8.221, -13.632], [0.115, 0.437, -13.313], [-3.412, 8.157, -13.098], [-3.237, 2.047, -13.124], [-3.129, 5.06, -11.484], [-3.144, 3.098, -11.452], [0.011, 3.282, -11.42], [-6.346, 5.219, -11.356], [-6.262, 8.272, -11.34], [-3.159, 8.41, -11.257], [-0.007, 5.085, -11.195], [-6.294, 10.103, -11.038], [-4.694, 5.666, -10.529], [1.542, 2.571, -10.538], [-1.506, 2.561, -10.513], [-1.624, 5.67, -10.438], [-1.584, 7.621, -10.448], [-4.738, 7.623, -10.419], [-7.858, 5.715, -10.356], [1.556, 5.71, -10.36], [-4.71, 5.102, -8.65], [-4.712, 3.209, -8.657], [-1.577, 3.204, -8.666], [-1.594, 5.089, -8.603], [1.571, 3.21, -8.655], [-4.712, 8.302, -8.616], [-7.84, 5.106, -8.561], [1.556, 5.097, -8.552], [-3.156, 5.678, -7.727], [-6.264, 5.68, -7.717], [-0.025, 5.68, -7.707], [0.002, 0.58, -7.7], [0.001, 2.55, -7.732], [-3.139, 2.545, -7.728], [-6.301, 7.648, -7.721], [-3.138, 7.642, -7.712], [-3.148, 5.106, -5.897], [-3.146, 3.212, -5.916], [-0.006, 5.104, -5.887], [-0.002, 3.21, -5.914], [-6.282, 5.108, -5.892], [-3.142, 8.31, -5.908], [0.001, 0.007, -5.883], [-6.292, 8.307, -5.906], [-4.718, 2.55, -4.994], [-1.573, 5.681, -4.994], [-1.573, 2.55, -4.994], [1.573, 5.681, -4.994], [-4.718, 7.647, -4.994], [-4.718, 5.681, -4.994], [1.573, 2.55, -4.994], [-7.864, 5.681, -4.994], [-1.573, 5.109, -3.178], [-1.573, 3.217, -3.178], [1.573, 5.109, -3.178], [1.573, 3.217, -3.178], [-4.718, 5.109, -3.178], [-4.718, 3.217, -3.178], [-7.864, 5.109, -3.178], [-4.718, 8.314, -3.178], [-3.145, 2.55, -2.27], [0.0, 5.681, -2.27], [0.0, 2.55, -2.27], [0.0, 0.584, -2.27], [-3.145, 7.647, -2.27], [-3.145, 5.681, -2.27], [-6.291, 7.647, -2.27], [-6.291, 5.681, -2.27], [0.0, 5.109, -0.454], [0.0, 3.217, -0.454], [0.0, 0.012, -0.454], [-6.291, 8.314, -0.454], [-3.145, 5.109, -0.454], [-3.145, 3.217, -0.454], [-6.291, 5.109, -0.454], [-3.145, 8.314, -0.454], [-1.573, 2.55, 0.454], [1.573, 5.681, 0.454], [1.573, 2.55, 0.454], [-7.864, 5.681, 0.454], [-4.718, 2.55, 0.454], [-1.573, 5.681, 0.454], [-4.718, 7.647, 0.454], [-4.718, 5.681, 0.454], [1.573, 5.109, 2.27], [1.573, 3.217, 2.27], [-7.864, 5.109, 2.27], [-4.718, 8.314, 2.27], [-1.573, 5.109, 2.27], [-1.573, 3.217, 2.27], [-4.718, 5.109, 2.27], [-4.718, 3.217, 2.27], [0.0, 2.55, 3.178], [0.0, 0.584, 3.178], [-6.291, 7.647, 3.178], [-6.291, 5.681, 3.178], [-3.145, 2.55, 3.178], [0.0, 5.681, 3.178], [-3.145, 7.647, 3.178], [-3.145, 5.681, 3.178], [0.0, 0.012, 4.994], [-6.291, 8.314, 4.994], [-6.291, 5.109, 4.994], [-3.145, 8.314, 4.994], [0.0, 5.109, 4.994], [0.0, 3.217, 4.994], [-3.145, 5.109, 4.994], [-3.145, 3.217, 4.994], [1.574, 2.55, 5.896], [-7.863, 5.685, 5.904], [-4.715, 7.65, 5.897], [-4.721, 5.684, 5.901], [-1.578, 2.55, 5.893], [1.574, 5.683, 5.902], [-4.718, 2.559, 5.908], [-1.572, 5.691, 5.895], [-1.576, 5.119, 7.692], [1.582, 5.104, 7.706], [-4.726, 5.116, 7.71], [-7.854, 5.117, 7.716], [-1.593, 3.223, 7.715], [-4.705, 8.32, 7.72], [1.576, 3.21, 7.729], [-4.719, 3.22, 7.746], [0.005, 5.693, 8.595], [-3.148, 5.692, 8.594], [-0.024, 2.535, 8.583], [0.001, 0.581, 8.62], [-6.268, 7.645, 8.61], [-6.287, 5.687, 8.634], [-3.147, 7.662, 8.648], [-3.148, 2.556, 8.654], [-0.022, 5.089, 10.362], [-3.169, 5.11, 10.381], [-0.072, 3.209, 10.404], [-6.219, 10.222, 10.446], [-6.232, 8.341, 10.459], [-6.309, 5.154, 10.492], [-3.184, 8.362, 10.492], [-3.133, 3.217, 10.515], [-1.579, 5.799, 11.15], [-7.884, 7.66, 11.162], [1.568, 5.591, 11.284], [-4.694, 5.693, 11.277], [-7.856, 5.798, 11.298], [-4.706, 7.588, 11.367], [-4.75, 2.72, 11.452], [-1.575, 2.517, 11.488], [1.519, 4.576, 12.96], [-1.837, 5.538, 12.982], [-4.264, 5.432, 13.48], [-7.475, 6.771, 13.553], [-0.966, 3.43, 13.73], [-2.238, 7.754, 13.934], [-5.85, 9.366, 14.192], [0.271, 6.132, 14.296], [-6.582, 4.703, 14.29], [-3.252, 3.438, 14.743], [-0.117, 1.46, 14.783], [-3.646, 6.293, 15.656], [-6.809, 7.76, 15.69], [-0.445, 4.607, 15.962], [-1.117, 7.031, 16.607], [-3.961, 8.704, 16.393], [2.009, 5.211, 16.514], [-2.654, 4.477, 17.112], [-5.604, 6.22, 17.158], [0.538, 2.632, 17.115], [-2.051, 2.035, 17.77], [-5.158, 3.828, 17.831], [-8.29, 5.348, 17.721], [-1.67, 5.968, 18.821], [-4.762, 7.642, 18.84], [1.464, 4.17, 18.788], [-1.071, 3.561, 19.456], [-4.216, 5.253, 19.563], [-7.429, 6.868, 19.48], [0.534, 6.113, 20.072], [-2.652, 7.783, 20.163], [-5.86, 9.44, 20.097], [-3.189, 3.388, 20.815], [-6.391, 5.071, 20.802], [-0.12, 1.673, 20.782], [-0.4, 4.638, 21.756], [-3.567, 6.22, 21.876], [-6.807, 7.959, 21.798], [-0.911, 7.035, 22.498], [-4.224, 8.599, 22.462], [2.085, 5.263, 22.507], [-2.36, 4.439, 23.154], [-5.872, 6.077, 23.077], [0.433, 2.746, 23.038]]}, "structure_relaxed_in_r2scan": {"lattice_angstrom": [[3.145, 5.098, 0.0], [-9.436, 5.098, 0.0], [-3.034, 3.252, 39.717]], "species": ["As", "As", "As", "As", "As", "As", "Rh", "Rh", "Rh", "Rh", "Rh", "Rh", "As", "As", "As", "Al", "N", "N", "Al", "N", "N", "Al", "Al", "N", "Ga", "Ga", "N", "Ga", "Ga", "N", "N", "Al", "N", "N", "Al", "N", "N", "Al", "Al", "N", "N", "N", "N", "Ga", "Ga", "Ga", "Ga", "Al", "N", "Al", "N", "Al", "N", "Al", "N", "Ga", "N", "Ga", "N", "Ga", "N", "Ga", "N", "Al", "N", "Al", "N", "Al", "N", "Al", "N", "Ga", "N", "Ga", "N", "Ga", "N", "Ga", "N", "Al", "N", "Al", "N", "Al", "N", "Al", "N", "Ga", "N", "Ga", "N", "Ga", "N", "Ga", "N", "Al", "N", "Al", "N", "Al", "N", "Al", "N", "Ga", "N", "Ga", "N", "Ga", "N", "Ga", "N", "Al", "N", "Al", "N", "Al", "N", "Al", "N", "Ga", "N", "Ga", "N", "Ga", "N", "Ga", "N", "Al", "Al", "Al", "Al", "N", "N", "N", "N", "N", "N", "Ga", "N", "Ga", "N", "Ga", "Ga", "Al", "Al", "N", "Al", "N", "Al", "N", "N", "N", "Ga", "N", "N", "N", "Ga", "Ga", "Ga", "As", "As", "Rh", "Rh", "Rh", "Rh", "Rh", "Rh", "As", "As", "As", "As", "As", "As", "Rh", "Rh", "Rh", "Rh", "Rh", "Rh", "As", "As", "As", "As", "As", "As", "Rh", "Rh", "Rh", "Rh", "Rh", "Rh", "As", "As", "As", "As", "As", "As", "Rh", "Rh", "Rh", "Rh", "Rh", "Rh"], "cartesian_positions_angstrom": [[-2.048, 7.246, -16.131], [0.917, 5.31, -15.84], [-5.269, 8.9, -15.955], [-1.79, 4.216, -15.038], [-4.798, 6.034, -14.931], [1.421, 2.402, -14.674], [-1.13, 1.916, -14.613], [-4.502, 3.658, -14.435], [-6.905, 5.267, -13.959], [0.219, 4.269, -13.641], [-2.592, 6.037, -13.783], [-5.829, 8.209, -13.65], [0.129, 0.378, -13.35], [-3.368, 8.138, -13.066], [-3.208, 2.024, -13.144], [-3.133, 5.074, -11.503], [-3.147, 3.096, -11.45], [0.015, 3.315, -11.407], [-6.346, 5.239, -11.367], [-6.257, 8.281, -11.341], [-3.157, 8.433, -11.228], [-0.013, 5.119, -11.182], [-6.295, 10.122, -11.067], [-4.692, 5.676, -10.516], [1.55, 2.583, -10.543], [-1.504, 2.575, -10.52], [-1.631, 5.676, -10.414], [-1.583, 7.628, -10.446], [-4.737, 7.63, -10.421], [-7.863, 5.728, -10.354], [1.561, 5.722, -10.35], [-4.71, 5.106, -8.661], [-4.709, 3.212, -8.646], [-1.574, 3.208, -8.659], [-1.598, 5.096, -8.604], [1.573, 3.219, -8.648], [-4.712, 8.31, -8.607], [-7.842, 5.114, -8.573], [1.558, 5.108, -8.558], [-3.159, 5.684, -7.718], [-6.264, 5.684, -7.714], [-0.024, 5.683, -7.699], [0.003, 0.587, -7.694], [0.004, 2.553, -7.737], [-3.137, 2.546, -7.73], [-6.3, 7.651, -7.725], [-3.138, 7.646, -7.716], [-3.15, 5.106, -5.901], [-3.145, 3.212, -5.911], [-0.005, 5.104, -5.89], [-0.001, 3.21, -5.909], [-6.283, 5.109, -5.898], [-3.142, 8.311, -5.903], [0.001, 0.008, -5.887], [-6.292, 8.308, -5.902], [-4.718, 2.55, -4.994], [-1.573, 5.681, -4.994], [-1.573, 2.55, -4.994], [1.573, 5.681, -4.994], [-4.718, 7.647, -4.994], [-4.718, 5.681, -4.994], [1.573, 2.55, -4.994], [-7.864, 5.681, -4.994], [-1.573, 5.109, -3.178], [-1.573, 3.217, -3.178], [1.573, 5.109, -3.178], [1.573, 3.217, -3.178], [-4.718, 5.109, -3.178], [-4.718, 3.217, -3.178], [-7.864, 5.109, -3.178], [-4.718, 8.314, -3.178], [-3.145, 2.55, -2.27], [0.0, 5.681, -2.27], [0.0, 2.55, -2.27], [0.0, 0.584, -2.27], [-3.145, 7.647, -2.27], [-3.145, 5.681, -2.27], [-6.291, 7.647, -2.27], [-6.291, 5.681, -2.27], [0.0, 5.109, -0.454], [0.0, 3.217, -0.454], [0.0, 0.012, -0.454], [-6.291, 8.314, -0.454], [-3.145, 5.109, -0.454], [-3.145, 3.217, -0.454], [-6.291, 5.109, -0.454], [-3.145, 8.314, -0.454], [-1.573, 2.55, 0.454], [1.573, 5.681, 0.454], [1.573, 2.55, 0.454], [-7.864, 5.681, 0.454], [-4.718, 2.55, 0.454], [-1.573, 5.681, 0.454], [-4.718, 7.647, 0.454], [-4.718, 5.681, 0.454], [1.573, 5.109, 2.27], [1.573, 3.217, 2.27], [-7.864, 5.109, 2.27], [-4.718, 8.314, 2.27], [-1.573, 5.109, 2.27], [-1.573, 3.217, 2.27], [-4.718, 5.109, 2.27], [-4.718, 3.217, 2.27], [0.0, 2.55, 3.178], [0.0, 0.584, 3.178], [-6.291, 7.647, 3.178], [-6.291, 5.681, 3.178], [-3.145, 2.55, 3.178], [0.0, 5.681, 3.178], [-3.145, 7.647, 3.178], [-3.145, 5.681, 3.178], [0.0, 0.012, 4.994], [-6.291, 8.314, 4.994], [-6.291, 5.109, 4.994], [-3.145, 8.314, 4.994], [0.0, 5.109, 4.994], [0.0, 3.217, 4.994], [-3.145, 5.109, 4.994], [-3.145, 3.217, 4.994], [1.575, 2.55, 5.902], [-7.863, 5.688, 5.895], [-4.715, 7.649, 5.904], [-4.72, 5.685, 5.893], [-1.58, 2.55, 5.898], [1.574, 5.686, 5.892], [-4.719, 2.559, 5.917], [-1.572, 5.695, 5.885], [-1.58, 5.123, 7.691], [1.579, 5.106, 7.703], [-4.728, 5.119, 7.712], [-7.855, 5.119, 7.714], [-1.6, 3.227, 7.708], [-4.707, 8.322, 7.716], [1.574, 3.212, 7.725], [-4.724, 3.221, 7.747], [0.002, 5.701, 8.578], [-3.148, 5.702, 8.582], [-0.03, 2.539, 8.584], [-0.002, 0.587, 8.603], [-6.268, 7.648, 8.621], [-6.287, 5.695, 8.617], [-3.155, 7.669, 8.67], [-3.152, 2.562, 8.664], [-0.026, 5.094, 10.351], [-3.174, 5.126, 10.38], [-0.082, 3.215, 10.383], [-6.223, 10.227, 10.437], [-6.24, 8.345, 10.446], [-6.303, 5.162, 10.484], [-3.202, 8.371, 10.498], [-3.142, 3.232, 10.511], [-1.578, 5.817, 11.133], [-7.892, 7.673, 11.162], [1.563, 5.602, 11.265], [-4.695, 5.718, 11.254], [-7.853, 5.814, 11.265], [-4.729, 7.621, 11.45], [-4.763, 2.731, 11.452], [-1.586, 2.535, 11.494], [1.539, 4.539, 12.918], [-1.818, 5.512, 12.962], [-4.275, 5.495, 13.438], [-7.465, 6.718, 13.526], [-0.985, 3.415, 13.713], [-2.207, 7.72, 13.929], [-5.794, 9.315, 14.113], [0.331, 6.091, 14.298], [-6.548, 4.664, 14.269], [-3.222, 3.405, 14.729], [-0.14, 1.421, 14.718], [-3.652, 6.24, 15.663], [-6.78, 7.747, 15.634], [-0.389, 4.542, 15.939], [-1.008, 6.972, 16.585], [-3.99, 8.64, 16.381], [2.125, 5.183, 16.506], [-2.608, 4.442, 17.061], [-5.682, 6.158, 17.117], [0.612, 2.634, 17.115], [-1.977, 1.989, 17.739], [-5.131, 3.745, 17.768], [-8.242, 5.332, 17.676], [-1.618, 5.941, 18.777], [-4.734, 7.598, 18.722], [1.549, 4.166, 18.766], [-1.031, 3.508, 19.413], [-4.174, 5.215, 19.471], [-7.409, 6.838, 19.468], [0.565, 6.064, 20.043], [-2.672, 7.752, 20.068], [-5.742, 9.373, 20.037], [-3.156, 3.364, 20.745], [-6.334, 5.034, 20.732], [-0.09, 1.639, 20.736], [-0.338, 4.604, 21.715], [-3.521, 6.166, 21.788], [-6.762, 7.895, 21.731], [-0.952, 7.025, 22.397], [-4.14, 8.543, 22.405], [2.146, 5.191, 22.415], [-2.327, 4.395, 23.026], [-5.786, 6.025, 22.962], [0.434, 2.686, 22.988]]}}], "notes_on_the_results": {"notes": ["the search could add or remove atoms at the chemical potentials given, as if from a reservoir, and the interface energy includes what that gained; had the two crystals been their only source, with pure elements left over or the alloy's proportions shifted, the same cells would give 2.06 J/m², or less if those elements reacted in turn"]}, "run_times": ["structure search with the learned potential PET-MAD, 4 runs (198 to 204 atoms): 839 to 1,004 s each on 16 vCPUs (AMD EPYC).", "r²SCAN relaxation in our DFT code, 4 runs (198 to 204 atoms): 400 to 1,323 s each on 16 vCPUs (Intel Xeon).", "r²SCAN single point in our DFT code (198 atoms): 2,437 s on 16 vCPUs (Intel Xeon).", "r²SCAN single point in our DFT code, 3 runs (200 to 204 atoms): 376 to 637 s each on 16 vCPUs (Intel Xeon)."]}